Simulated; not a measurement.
{"formula": "C12H12CuN2O2S", "space_group": "P-1", "property": "refractive index and optical absorption", "method": {"name": "r²SCAN+rVV10 by independent particles, moved to HSE06's gap, without excitons, local fields, phonons or spin–orbit coupling", "program": "dft", "known_error": "We have no test on magnets, and in our tests on 54 other crystals with direct gaps over 1.2 eV, it missed the refractive index measured below the gap by 3% on average."}, "notes": ["In a magnet one shift for all transitions is crude, and those within an ion's own shell, which colour many such crystals, are missing. Local fields, which are strong in a molecule or a molecular ion, would lower the index most along its bonds, and can halve the birefringence, though they hardly changed a carbonate's.", "The onsets share the error of HSE06's gap. In our tests on nine magnetic oxides of copper, HSE06's gap was always wider than the measured one, by 1.4 eV on average.", "Coordinates of k are in the reciprocal axes of the conventional cell.", "The remaining notes are on the crystal's structure and ground state.", "r²SCAN binds monovalent Cu in oxides too weakly against divalent Cu and the metal, by about 0.1 eV for each Cu atom in our test against measurement. So it makes Cu₂O unstable against CuO and Cu, though the real one is stable.", "Without a U, the gap in r²SCAN+rVV10 of a compound with moments on an open d shell can be several times too narrow.", "r²SCAN+rVV10 can choose the wrong magnetic order, or give one to a crystal that really has none."], "structure": {"cell": {"a": 7.216, "b": 7.85, "c": 11.735, "alpha": 76.93, "beta": 71.49, "gamma": 80.91}, "sites": [["N", "2i", 0.1193, 0.0856, 0.2071], ["N", "2i", 0.2484, 0.7597, 0.6609], ["H", "2i", 0.0532, 0.4427, 0.8], ["H", "2i", 0.0605, 0.4602, 0.5981], ["H", "2i", 0.1316, 0.579, 0.9804], ["H", "2i", 0.2131, 0.3221, 0.2004], ["H", "2i", 0.2226, 0.3166, 0.5033], ["H", "2i", 0.2883, 0.3658, 0.6261], ["H", "2i", 0.3039, 0.8393, 0.8647], ["H", "2i", 0.3761, 0.8212, 0.3453], ["H", "2i", 0.3993, 0.3613, 0.9792], ["H", "2i", 0.4282, 1.046, 0.3109], ["H", "2i", 0.4033, 0.1321, 0.8629], ["H", "2i", 0.4577, 0.9073, 0.4465], ["Cu", "2i", 0.0423, 0.9213, 0.6202], ["C", "2i", 0.0211, 0.805, 0.2113], ["C", "2i", 0.0258, 0.6713, 0.1515], ["C", "2i", 0.1225, 0.9559, 0.1466], ["C", "2i", 0.1297, 0.6849, 0.0263], ["C", "2i", 0.1673, 0.3445, 0.5954], ["C", "2i", 0.2159, 0.2245, 0.1475], ["C", "2i", 0.2247, 0.9679, 0.0201], ["C", "2i", 0.2259, 0.8295, 0.9611], ["C", "2i", 0.3213, 0.2458, 0.0233], ["C", "2i", 0.3238, 0.1186, 0.9596], ["C", "2i", 0.3666, 0.9381, 0.3843], ["C", "2i", 0.3717, 0.6582, 0.6897], ["O", "2i", 0.0742, 0.1924, 0.67], ["O", "2i", 0.1723, 0.9892, 0.448], ["S", "2i", 0.46, 0.4823, 0.2701]], "relaxed_in": "r²SCAN+rVV10", "starting_structure": "a measured one from the Crystallography Open Database"}, "values": {"refractive_index_at_long_wavelengths": 1.81, "electronic_permittivity": 3.29, "refractive_index_at_589_nm": 1.87, "refractive_index_at_589_nm_by_polarisation": {"at 15° from a": 1.78, "at 22° from c": 1.9, "at 30° from b": 1.93}, "birefringence_at_long_wavelengths": 0.133, "birefringence_at_589_nm": 0.15, "abbe_number": 17, "onset_of_direct_absorption_at_1_per_μm_eV": 3.28, "onset_above_band_gap_eV": 0.07, "onset_of_direct_absorption_at_10_per_μm_eV": 3.3, "direct_absorption_at_589_nm_per_μm": 0, "efficiency_of_an_ideal_solar_cell_0.5_μm_thick_by_direct_absorption_percent": 2.1}, "ground_state": {"method": "r²SCAN+rVV10", "program": "dft", "energy_above_hull_meV_per_atom": 250, "magnetic_order": "antiferromagnetic"}, "notes_on_the_results": {"notes": ["Every transition is moved up by 1.46 eV, which makes the least direct gap 3.28 eV, as in HSE06. The band gap in HSE06 is 3.20 eV, and without phonons nothing is absorbed between the two.", "The transition across r²SCAN+rVV10's least direct gap, at the zone-boundary point k = (0.5, 0, 0.5), is weak: its Kane energy 2|p|²/m is 0.04 eV, as a mean over polarisations. The first transition at that point whose mean Kane energy is 1 eV or more lies 2.12 eV higher. But absorption is strong just above that gap, so the transition across the least direct gap doesn't describe the edge.", "Some polarisation reaches 1 per μm at 3.28 eV, and at 3.74 eV all of them do, a spread of 0.46 eV. The first polarisation lies at 20° from c and the last at 11° from b, 86° apart. In between, the strongest absorption falls back to 0.43 per μm, at 3.41 eV.", "Up to 10 eV, the mean ε₂, smoothed by 0.1 eV, has peaks of 2.0 at 4.4 eV, 4.1 at 5.5 eV and 4.6 at 6.7 eV.", "The remaining notes are on the crystal's structure and ground state.", "Its volume ends 7% smaller than in the measured structure from which it began. The calculation leaves out thermal and zero-point expansion."]}, "run_times": {"this_property": ["HSE06 single point with band energies (60 atoms, 18 k-points, bands at 6 k-points, spin-polarised): 3.1 min on 32 vCPUs (Intel Xeon).", "r²SCAN+rVV10 single point with independent-particle optics (60 atoms, 75 k-points, 254 bands, k·p interpolation between the k-points, spin-polarised): 2.8 min on 16 vCPUs (AMD EPYC).", "r²SCAN+rVV10 single point with independent-particle optics (60 atoms, 75 k-points, 1 k-point for the optics, 78 empty bands, spin-polarised): 2.8 min on 16 vCPUs (AMD EPYC).", "Together these used 3.1 vCPU-hours."]}}